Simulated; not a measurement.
{"material": "amorphous Sn₆₂Zn₃₀In₈ oxide", "family": "amorphous oxide semiconductors", "design": {"base": "Sn", "second": "In", "second_percent": 8, "third": "Zn", "third_percent": 30, "fourth": null, "fourth_percent": 0}, "nominal_atomic_percent": {"In": 3.01, "O": 62.41, "Sn": 23.31, "Zn": 11.28}, "method": "The learned potential PET-MAD-S 1.6 cooled 6 melts of about 101 atoms (starting temperature 3200 to 3700 K) at 69 to 82 K/ps, with its pressure corrected to DFT's, to 45% of their starting temperature, and then to 300 K in a few ps. r²SCAN+rVV10 then relaxed each glass's atoms and volume at 0 K. Springs kept the hot anions from pairing. So fast a quench leaves more disorder than a real glass has, and the composition may really crystallise or unmix. VASP then calculated the cells in r²SCAN+rVV10 at one k-point, without spin. A cell counts as relaxed if no force is over 0.15 eV/Å. A learned potential proposes how the ions follow a strain or a field, and directions in which it slides are pinned. That can leave one cell's modulus a fifth too high. The moduli are Voigt's averages, an upper bound. Neighbours are counted within 1.32 times the cation's usual distance to its three nearest anions, and their means are over the cations. The mean bond length averages each kind of bond's median. The formation energy is from the elements' crystals and molecules, whose runs had their own cutoff and k-meshes, with no correction. The electrons' responses are plain r²SCAN's. ε∞ is from our DFT code, by perturbation theory on a 3×3×3 mesh, with the cells as VASP had relaxed them. The ions' part of κ is VASP's, with Born charges from a finite field at one k-point. The spectrum is VASP's, of independent electrons on a 3×3×3 mesh, with the empty bands raised by HSE06's shift. Tauc's line is fitted where α is 30,000 to 200,000 per cm, and no gap is given where it ends well below the cells' lowest transitions. The index is at 633 nm, from our DFT code's ε∞, with that spectrum's dispersion.", "check_against_measurements": {"summary": "Against measurements on dense films and bulk glasses of oxides and oxynitrides, this method's mean error, and its root-mean-square error in a change, were: density 1% low and 5% (45 cases); Young's modulus 18% low and 21% (29 cases); index 1% high and 3% (34 cases); dielectric constant κ 3% low and 37% (76 cases); Tauc gap 13% low and 23% (31 cases, and 1 with no value). Over amorphous materials of all sorts, they were 1% high and 2% for 50 bond lengths, and 1% high and 13% for 53 coordination numbers. No formation energy or thermal conductivity was compared. Those cases had ε∞ from VASP's finite field at one k-point, so the index and κ with our DFT code's ε∞ haven't been compared with measurements.", "properties": {"density": {"bar": "met", "least_change_taken_as_resolved": "12%"}, "Young's modulus": {"bar": "missed, with an error in a change of 21% (23% among films), against a bar of 11% and 64% for predicting no change", "least_change_taken_as_resolved": "26%"}, "refractive index": {"bar": "missed, with an error in a change of 4.1% among films, against a bar of 3.5% and 19% for predicting no change", "least_change_taken_as_resolved": "7%"}, "dielectric constant κ": {"bar": "missed, with an error in a change of 37% (45% among films), against a bar of 15% and 90% for predicting no change", "least_change_taken_as_resolved": "57%"}, "mean bond length": {"bar": "missed, with an error in a change of 2.7% among films, against a bar of 2% and 22% for predicting no change", "least_change_taken_as_resolved": "4%"}, "mean coordination number": {"bar": "missed, with an error in a change of 13% (15% among films), against a bar of 10% and 69% for predicting no change", "least_change_taken_as_resolved": "17%"}}}, "density_g_per_cm3": {"mean": 6.452, "standard_error": 0.033, "cells": 6}, "youngs_modulus_gpa": {"mean": 118.151, "standard_error": 5.901, "cells": 6}, "refractive_index": {"mean": 2.136, "standard_error": 0.009, "cells": 4}, "static_dielectric_constant": {"mean": 15.005, "standard_error": 0.28, "cells": 4}, "mean_coordination": {"mean": 5.476, "standard_error": 0.032, "cells": 6}, "mean_bond_length_angstrom": {"mean": 2.064, "standard_error": 0.003, "cells": 6}, "formation_energy_ev_per_atom": {"mean": -1.724, "standard_error": 0.007, "cells": 6}, "reuss_lower_bound_on_youngs_modulus_gpa": 99.499, "neighbours": {"In": {"O": {"number": 5.833, "median_distance_angstrom": 2.179}}, "O": {"In": {"number": 0.279, "median_distance_angstrom": 2.179}, "Sn": {"number": 2.172, "median_distance_angstrom": 2.066}, "Zn": {"number": 0.846, "median_distance_angstrom": 2.023}}, "Sn": {"O": {"number": 5.809, "median_distance_angstrom": 2.066}}, "Zn": {"O": {"number": 4.691, "median_distance_angstrom": 2.023}}}, "notes_on_the_results": {"remarks": ["HSE06's highest filled and lowest empty levels at Γ, which may be a defect's, lie 2.34, 2.29, 2.31, 1.66 eV apart in the cells. It puts the six levels on each side of the gap 1.17 eV further apart, on average, than r²SCAN does.", "No Tauc gap is given, since the fitted line ends below the cells' lowest transitions.", "The cells' own indices are 2.142, 2.155, 2.112, 2.135, and those cells' mean density is 6.447 g/cm³."]}, "run_times": ["r²SCAN response to a field in our DFT code, 4 runs (101 atoms): 32 to 43 s each on one H100."]}